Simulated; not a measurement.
{"formula": "Mg2AgAu9", "space_group": "P4/mmm", "property": "Mössbauer parameters", "of": {"nucleus": "197Au"}, "method": {"name": "r²SCAN", "program": "dft", "known_error": "Those of linear gold(I) were 11 to 38% too small, and those of square-planar gold(III) up to 1.9 mm/s off, most of all where the measured one is near zero."}, "notes": ["Spin–orbit coupling is left out, which can move the gradients at and beside Au. In our tests it moved some heavy elements' by next to nothing, and Bi's in Bi₂Se₃ by over half."], "caution": "Some of these results are doubtful; see the notes after them.", "values": {"sites": {"Au1": {"isomer_shift_mm_per_s": null, "quadrupole_splitting_mm_per_s": -0.32, "Vzz_1e21_V_per_m2": -2.97, "asymmetry": 0, "Vzz_axis": "along c"}, "Au2": {"isomer_shift_mm_per_s": null, "quadrupole_splitting_mm_per_s": -0.9, "Vzz_1e21_V_per_m2": -8.52, "asymmetry": 0.06, "Vzz_axis": "at right angles to c"}, "Au3": {"isomer_shift_mm_per_s": null, "quadrupole_splitting_mm_per_s": -1.01, "Vzz_1e21_V_per_m2": -9.55, "asymmetry": 0, "Vzz_axis": "along c"}, "Au4": {"isomer_shift_mm_per_s": null, "quadrupole_splitting_mm_per_s": -0.72, "Vzz_1e21_V_per_m2": -6.79, "asymmetry": 0.05, "Vzz_axis": "at right angles to c"}}}, "structure": {"cell": {"a": 4.096, "c": 12.391}, "sites": [["Mg", "2g", 0, 0, 0.332], ["Ag", "1a", 0, 0, 0], ["Au", "1c", 0.5, 0.5, 0], ["Au", "2e", 0, 0.5, 0.5], ["Au", "2h", 0.5, 0.5, 0.3344], ["Au", "4i", 0, 0.5, 0.1694]], "relaxed_in": "r²SCAN", "starting_structure": "a calculated one from the Alexandria database"}, "ground_state": {"method": "r²SCAN", "program": "dft", "energy_above_hull_meV_per_atom": 8, "magnetic_order": "none"}, "notes_on_the_results": {"notes": ["The parameters are for atoms at rest. Velocities are for the γ ray of 77.3 keV. The splitting has the sign of eQVzz, for the ground level's tabulated quadrupole moment Q of +547 mb (Stone, IAEA, INDC(NDS)-0833, 2021). A site's number counts its element's sites in the structure's order.", "At Au1 the isomer shift comes out as 0.00 mm/s.", "At Au2 the isomer shift comes out as +1.15 mm/s.", "At Au2, a coarser mesh of k-points changes the quadrupole splitting by 0.13 mm/s.", "At Au3 the isomer shift comes out as +1.11 mm/s.", "At Au3, a coarser mesh of k-points changes the quadrupole splitting by 0.07 mm/s.", "At Au4 the isomer shift comes out as +0.56 mm/s.", "At Au4, a coarser mesh of k-points changes the quadrupole splitting by 0.09 mm/s.", "By Löwdin's projections in the DFT code, Au2's d orbitals hold 9.79 electrons, and dxy + dx²−y² − (dxz + dyz)/2 − dz² is +0.02, with z along the axis of Vzz; Au3's d orbitals hold 9.79 electrons, and dxy + dx²−y² − (dxz + dyz)/2 − dz² is +0.02, with z along the axis of Vzz; Au4's d orbitals hold 9.79 electrons, and dxy + dx²−y² − (dxz + dyz)/2 − dz² is +0.01, with z along the axis of Vzz. These counts move charge from anions to cations, so they compare only between sites with like neighbours, and to about 0.03 electron. A positive imbalance makes Vzz more positive, but uneven p orbitals, which aren't counted, often outweigh it.", "The isomer shift is against a source in Pt, from the density at the nucleus by a straight line that is fitted to the measured shifts of 12 sites. It misses those by nearly a fifth of their range, so the shift isn't given as a value."]}, "run_times": {"this_property": ["r²SCAN single point with electric field gradients (12 atoms, 968 k-points): 42 s on 4 vCPUs (Intel Xeon).", "r²SCAN single point with electric field gradients on a coarser k-mesh as a check (12 atoms, 432 k-points): 25 s on 4 vCPUs (Intel Xeon).", "r²SCAN single point (12 atoms, 432 k-points): 32 s on 4 vCPUs (AMD EPYC).", "Together these used 6.6 vCPU-minutes."]}}